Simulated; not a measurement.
{"formula": "K4Ge(P2S6)2", "space_group": "C2/c", "property": "the gap and the moments in a hybrid functional", "method": {"name": "a hybrid functional, starting from the crystal as relaxed in r²SCAN+rVV10", "program": "dft", "settings": {"hybrid": "r2SCAN0"}, "run_in": "r²SCAN0", "as_run": ["The DFT code calculated the crystal as relaxed in r²SCAN+rVV10, with no atom moved, in r²SCAN0, which has 25% exact exchange at every range, with the rest of exchange and correlation from r²SCAN."], "in_general": "Bands and any moments are made self-consistent in the hybrid from the ground state's magnetic order, with atoms held and without spin–orbit coupling. The less a crystal screens, the more exact exchange it needs. In our tests against 125 nonmagnetic solids' measured gaps, HSE06 was mostly nearer where PBE0 gave under 5 eV, which averaged 0.5 too wide. PBE0 was nearer above. Beyond 6.5 eV both fell short. The DFT code gives the levels and the moments, and our own scripts find the band edges among them."}, "notes": ["The DFT code calculated the crystal as relaxed in r²SCAN+rVV10, with no atom moved, in r²SCAN0, which has 25% exact exchange at every range, with the rest of exchange and correlation from r²SCAN."], "values": {"band_gap_by_r²SCAN0_in_eV": 4.08}, "structure": {"cell": {"a": 11.992, "b": 7.764, "c": 23.176, "beta": 99.81}, "sites": [["K", "8f", 0.0972, 0.0883, 0.1857], ["K", "8f", 0.1845, 0.4766, 0.545], ["Ge", "4e", 0, 0.541, 0.25], ["P", "8f", 0.0963, 0.2844, 0.8748], ["P", "8f", 0.1494, 0.437, 0.3839], ["S", "8f", 0.0409, 0.2999, 0.4199], ["S", "8f", 0.0678, 0.323, 0.6789], ["S", "8f", 0.0789, 0.2067, 0.9532], ["S", "8f", 0.1444, 0.3748, 0.2918], ["S", "8f", 0.1915, 0.1484, 0.8289], ["S", "8f", 0.1906, 0.0686, 0.5777]], "relaxed_in": "r²SCAN+rVV10", "starting_structure": "a measured one from the Crystallography Open Database"}, "notes_on_the_results": {"notes": ["Band gap (r²SCAN0): 4.08 eV, indirect, from the zone-boundary point k = (0.5, 0.5, −0.5) to a point near k = (0, 0.18, 0). The least direct gap is 4.14 eV, at Γ. r²SCAN+rVV10's own gap is 2.44 eV, from a point near k = (0.38, 0, −0.61) to a point near k = (0, 0.18, 0), and its least direct gap is 2.49 eV. Here k is in the reciprocal axes of the conventional cell."]}, "run_times": {"this_calculation": ["r²SCAN0 single point with band energies (42 atoms, 9 k-points, bands at 7 k-points): 2.2 min on 32 vCPUs (Intel Xeon)."]}}